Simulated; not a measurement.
{"material": "amorphous SiO₂/largely crystalline HfO₂ with an oxide layer of 75% Sn and 25% Ga", "family": "dipole layers between amorphous silica and largely crystalline hafnia", "design": {"dopant": "Sn", "codopant": "Ga", "share": 25}, "added_cations_1e14_per_cm2": {"Ga": 1.81, "Sn": 5.44}, "method": "Learned potentials made this structure. NEP89 quenched the two films, and PET-MAD relaxed them, and then, with every mass set to 25 u, melted the middle of the stack at 5000 K, held it at 3200 K for 4.5 ps, cooled it to 1400 K in 9 ps and then to 100 K, and relaxed it. r²SCAN at 500 eV (PAW, Γ point, dipole correction) then relaxed it for up to 12 steps, towards 0.12 eV/Å. Atoms tagged 0 stayed where the potentials put them, and those tagged 2 moved as one body. The undoped stacks' and crystalline oxides' values were calculated beforehand in the DFT code, with the same PAW files. A threshold shift is the vacuum step of a blank, which is the same stack with a layer of HfO₂, less this stack's.", "check_against_measurements": "This method missed its check: for six elements, differences between mean shifts were 0.32 V off, where 0.25 was allowed and predicting no change gives 0.44. That supports a large change's direction, and not its size. The other quantities are unchecked. No measured shift was compared for Ga. No measured shift was compared for Sn.", "limits": "There is no silicon channel, gate metal or fixed charge, and the layer was put at the interface by hand. The potentials have no explicit long-range electrostatics. PET-MAD's energies favour large dipoles more than r²SCAN's do, so it probably exaggerates differences between layers. The slab's free faces can set its gap. The melt's height is fixed by an assumed volume for each oxide, which the added thickness mostly repeats.", "note": "This is one small glass. Its step scatters from glass to glass by 0.6 to 1.2 V, depending on the layer, so only the mean of many is a prediction. A state's shares are as the DFT code divides it among the atoms, and another division would give other shares.", "zero_of_the_shifts": "The blank only adds HfO₂ to HfO₂, which should shift nothing, yet its vacuum step lies 0.26 ± 0.05 V from that of the stack with no layer, for an unknown cause. So the zero of these shifts is unsure by about that much, and those from the blank were mostly more negative than the measured ones.", "threshold_shift_of_all_cells_V": {"mean": 0.114, "standard_error": 0.069, "cells": 120, "mean_from_the_stack_with_no_layer": 0.375}, "r2SCAN": {"vacuum_step_hafnia_less_silica_eV": -2.204, "slab_gap_eV": 2.931, "highest_filled_state_shares": {"Si": 0.01, "O": 0.95, "Hf": 0.02, "Sn": 0.01, "Ga": 0.02}, "lowest_empty_state_shares": {"Si": 0.04, "O": 0.57, "Hf": 0.04, "Sn": 0.33, "Ga": 0.02}, "threshold_shift_V": 0.372, "largest_force_left_eV_per_angstrom": 0.111, "dopants": {"Ga": {"effective_coordination_number": 4.18, "oxygen_bond_angstrom": 1.871, "share_of_its_oxygens_on_Si": 0.22, "share_of_its_oxygens_on_Hf": 0.67}, "Sn": {"effective_coordination_number": 5.12, "oxygen_bond_angstrom": 2.039, "share_of_its_oxygens_on_Si": 0.32, "share_of_its_oxygens_on_Hf": 0.68}}, "Si_O_Si_bridges": 40, "oxygens_on_one_Si": 17, "O_O_bonds": 0}, "structure_from_the_learned_potentials": {"cell_angstrom": [10.5, 10.5, 29.0], "elements": "Si O O O O Si O Si O O O O O O O O Si O O O O Si Si O Si Si Si Si O O O O O O O O O Si O O O Si Si O O O Si O Si Si Si Si O O Si O O O O O O O Si Si O O Si Si O Si O O Hf O O O Hf O O Hf O Hf Hf Hf O O O Hf Hf Hf O O O O O O O O O O O Hf O Hf Hf O O O Hf Hf O Hf O Hf O O O O O Hf Hf O O O O O Hf O O O O Hf Hf O Hf O O O O O O O Hf Hf O O O Sn Sn O O O O O O O Sn O O O Sn O Ga Ga Sn O Sn", "tags": "11111001100110100000000001110111011111111100100110011011011010110000000121211111112121121212121212212222112111111121222221222111221221112222122211111111111111111111111", "positions_angstrom": [[2.869, 0.631, 11.057], [5.546, 3.411, 10.621], [9.203, 10.032, 13.142], [8.172, 8.939, 15.697], [4.188, 0.148, 10.296], [8.188, 0.898, 6.746], [1.486, 5.811, 5.097], [4.122, 3.576, 11.405], [1.28, 5.886, 9.709], [5.612, 6.841, 7.093], [10.018, 4.666, 8.356], [8.14, 3.332, 9.799], [1.059, 1.039, 12.726], [2.063, 1.444, 7.717], [8.575, 9.001, 10.516], [3.98, 1.221, 5.768], [5.26, 0.381, 6.339], [0.76, 6.857, 7.412], [5.217, 0.581, 7.939], [10.128, 4.132, 5.85], [8.543, 2.496, 7.072], [6.962, 6.324, 7.892], [1.515, 7.2, 6.006], [6.756, 0.891, 5.934], [4.861, 9.972, 9.048], [3.277, 8.303, 12.346], [9.251, 2.273, 10.418], [7.95, 4.642, 17.378], [9.312, 0.175, 5.772], [3.295, 4.751, 10.662], [7.367, 5.066, 11.642], [2.739, 7.42, 11.126], [3.102, 7.544, 6.22], [2.459, 8.16, 13.794], [3.838, 5.978, 14.833], [3.231, 2.179, 11.438], [6.234, 9.376, 9.643], [0.222, 2.401, 12.944], [1.671, 0.258, 10.027], [10.187, 1.577, 9.233], [6.552, 5.44, 9.203], [4.775, 4.778, 14.319], [1.259, 4.335, 5.81], [4.125, 8.691, 8.354], [2.752, 9.895, 12.196], [7.865, 5.227, 7.026], [2.407, 1.551, 6.086], [7.837, 7.846, 12.987], [7.428, 4.617, 13.191], [0.943, 5.465, 8.233], [9.067, 4.085, 7.105], [7.725, 9.152, 9.112], [9.554, 2.05, 14.077], [0.387, 9.993, 7.636], [8.971, 8.774, 12.078], [7.506, 3.51, 16.308], [1.448, 0.438, 5.391], [8.397, 1.31, 11.375], [1.386, 5.58, 12.326], [7.754, 7.709, 8.325], [10.262, 3.035, 11.513], [8.077, 10.421, 8.091], [6.898, 4.282, 10.289], [2.201, 5.897, 11.0], [0.643, 8.482, 5.453], [5.111, 9.277, 6.014], [0.287, 9.986, 6.013], [4.492, 8.036, 6.898], [2.027, 2.975, 5.353], [0.948, 0.635, 8.637], [1.867, 4.512, 7.313], [0.918, 3.513, 13.928], [8.522, 9.664, 22.365], [2.323, 7.189, 16.867], [4.642, 9.657, 23.851], [7.004, 4.613, 18.672], [7.645, 0.783, 19.564], [6.193, 2.244, 20.061], [3.647, 9.803, 16.094], [10.257, 3.919, 19.686], [7.791, 7.083, 19.845], [0.767, 6.239, 17.464], [0.688, 0.902, 23.462], [6.384, 9.688, 16.659], [7.407, 0.915, 22.082], [9.48, 4.071, 17.783], [8.678, 9.749, 20.329], [5.939, 0.91, 23.475], [7.724, 1.149, 13.283], [3.28, 6.148, 22.371], [3.277, 9.943, 20.296], [1.833, 9.65, 23.889], [10.379, 6.054, 19.501], [4.642, 6.151, 23.852], [1.61, 4.643, 18.487], [1.834, 6.147, 23.889], [5.66, 8.332, 17.941], [7.087, 6.163, 23.903], [1.837, 2.648, 23.888], [8.798, 2.561, 20.18], [4.692, 4.407, 21.887], [0.69, 7.9, 23.466], [4.688, 0.905, 21.89], [0.689, 4.4, 23.465], [0.811, 9.634, 13.407], [0.874, 10.364, 17.9], [4.645, 2.659, 23.844], [4.708, 3.489, 15.278], [1.48, 0.268, 19.775], [9.642, 7.963, 19.685], [0.44, 4.971, 15.913], [4.657, 0.874, 19.704], [4.346, 4.175, 12.879], [10.362, 2.847, 15.887], [9.935, 0.914, 21.878], [4.579, 3.458, 17.939], [9.939, 7.909, 21.882], [4.692, 7.9, 21.893], [9.892, 9.664, 23.836], [5.939, 4.41, 23.477], [8.525, 6.163, 22.37], [3.6, 2.744, 20.213], [7.41, 7.912, 22.085], [7.088, 2.661, 23.897], [7.085, 9.661, 23.894], [6.091, 9.965, 20.071], [5.372, 4.137, 19.732], [6.577, 0.888, 15.341], [2.161, 0.9, 22.074], [9.893, 6.158, 23.844], [8.098, 6.086, 16.645], [8.523, 2.664, 22.366], [3.278, 9.651, 22.372], [10.07, 7.971, 17.674], [5.954, 7.799, 19.816], [0.987, 2.346, 19.522], [9.937, 4.412, 21.881], [2.166, 7.898, 22.081], [7.41, 4.417, 22.086], [2.162, 4.399, 22.076], [9.496, 1.343, 16.662], [9.895, 2.66, 23.838], [5.941, 7.907, 23.48], [3.278, 2.652, 22.367], [1.711, 2.214, 16.483], [10.35, 7.302, 14.716], [7.151, 3.061, 13.318], [9.738, 9.849, 16.783], [5.855, 2.428, 16.435], [6.316, 5.42, 14.108], [5.835, 0.926, 17.864], [0.718, 9.087, 20.125], [0.769, 10.023, 15.365], [4.881, 6.096, 19.905], [3.08, 0.98, 18.318], [10.497, 8.251, 12.141], [2.606, 2.962, 18.265], [8.024, 10.11, 17.91], [6.379, 10.376, 12.773], [4.8, 7.944, 12.463], [3.637, 7.853, 15.53], [5.67, 8.337, 15.117], [6.136, 8.726, 13.331], [2.174, 0.276, 16.628], [8.362, 7.074, 14.943], [8.827, 5.244, 13.861], [0.448, 5.53, 13.973]]}, "structure_after_r2SCAN": {"cell_angstrom": [10.5, 10.5, 29.0], "elements": "Si O O O O Si O Si O O O O O O O O Si O O O O Si Si O Si Si Si Si O O O O O O O O O Si O O O Si Si O O O Si O Si Si Si Si O O Si O O O O O O O Si Si O O Si Si O Si O O Hf O O O Hf O O Hf O Hf Hf Hf O O O Hf Hf Hf O O O O O O O O O O O Hf O Hf Hf O O O Hf Hf O Hf O Hf O O O O O Hf Hf O O O O O Hf O O O O Hf Hf O Hf O O O O O O O Hf Hf O O O Sn Sn O O O O O O O Sn O O O Sn O Ga Ga Sn O Sn", "tags": "11111001100110100000000001110111011111111100100110011011011010110000000121211111112121121212121212212222112111111121222221222111221221112222122211111111111111111111111", "positions_angstrom": [[2.808, 0.622, 11.11], [5.726, 3.284, 10.542], [9.538, 9.879, 12.936], [8.611, 8.829, 15.482], [4.126, 0.151, 10.261], [8.188, 0.898, 6.746], [1.486, 5.811, 5.097], [4.284, 3.514, 11.262], [1.336, 5.799, 9.72], [5.612, 6.841, 7.093], [10.018, 4.666, 8.356], [8.254, 3.308, 9.742], [1.436, 0.908, 12.446], [2.063, 1.444, 7.717], [8.689, 8.96, 10.403], [3.98, 1.221, 5.768], [5.26, 0.381, 6.339], [0.76, 6.857, 7.412], [5.217, 0.581, 7.939], [10.128, 4.132, 5.85], [8.543, 2.496, 7.072], [6.962, 6.324, 7.892], [1.515, 7.2, 6.006], [6.756, 0.891, 5.934], [4.861, 9.972, 9.048], [3.563, 8.148, 12.173], [9.36, 2.254, 10.327], [8.439, 4.531, 17.159], [9.312, 0.175, 5.772], [3.542, 4.675, 10.399], [7.539, 4.998, 11.564], [3.023, 7.329, 10.911], [3.102, 7.544, 6.22], [2.789, 7.904, 13.637], [4.228, 5.789, 14.843], [3.333, 2.186, 11.386], [6.251, 9.389, 9.652], [0.536, 2.247, 12.764], [1.646, 0.21, 10.017], [10.236, 1.632, 9.106], [6.59, 5.422, 9.201], [5.098, 4.622, 14.166], [1.259, 4.335, 5.81], [4.125, 8.691, 8.354], [2.933, 9.699, 12.112], [7.865, 5.227, 7.026], [2.407, 1.551, 6.086], [8.146, 7.7, 12.8], [7.752, 4.492, 13.074], [0.943, 5.465, 8.233], [9.067, 4.085, 7.105], [7.731, 9.155, 9.082], [9.964, 1.792, 13.94], [0.387, 9.993, 7.636], [9.242, 8.636, 11.874], [7.937, 3.4, 16.115], [1.448, 0.438, 5.391], [8.583, 1.199, 11.228], [1.915, 5.438, 12.262], [7.754, 7.709, 8.325], [10.435, 2.938, 11.422], [8.077, 10.421, 8.091], [7.01, 4.238, 10.225], [2.477, 5.811, 10.819], [0.643, 8.482, 5.453], [5.111, 9.277, 6.014], [0.287, 9.986, 6.013], [4.492, 8.036, 6.898], [2.027, 2.975, 5.353], [0.948, 0.635, 8.637], [1.867, 4.512, 7.313], [1.212, 3.378, 13.738], [9.191, 9.493, 22.097], [2.79, 7.141, 16.744], [5.31, 9.486, 23.583], [7.552, 4.53, 18.49], [8.227, 0.651, 19.33], [6.761, 2.095, 19.748], [4.057, 9.693, 15.763], [10.81, 3.769, 19.425], [8.228, 7.107, 19.43], [1.263, 6.122, 17.253], [1.356, 0.732, 23.194], [6.835, 9.563, 16.401], [8.076, 0.744, 21.813], [9.968, 3.936, 17.522], [9.318, 9.65, 20.06], [6.607, 0.739, 23.207], [8.06, 0.984, 13.146], [3.948, 5.977, 22.102], [3.872, 9.771, 20.021], [2.501, 9.479, 23.621], [10.831, 5.901, 19.259], [5.31, 5.981, 23.584], [2.099, 4.486, 18.237], [2.502, 5.977, 23.621], [5.981, 8.251, 17.656], [7.755, 5.993, 23.635], [2.505, 2.478, 23.62], [9.385, 2.407, 19.936], [5.36, 4.237, 21.619], [1.358, 7.73, 23.198], [5.356, 0.734, 21.622], [1.357, 4.23, 23.197], [1.11, 9.349, 13.224], [1.355, 10.243, 17.673], [5.313, 2.489, 23.576], [5.065, 3.225, 14.985], [2.039, 0.079, 19.548], [10.152, 7.837, 19.408], [0.903, 4.907, 15.686], [5.221, 0.712, 19.412], [4.566, 4.196, 12.702], [10.796, 2.732, 15.703], [10.603, 0.744, 21.61], [5.083, 3.363, 17.671], [10.607, 7.738, 21.614], [5.36, 7.729, 21.625], [10.56, 9.493, 23.568], [6.607, 4.239, 23.209], [9.193, 5.993, 22.102], [4.188, 2.591, 19.948], [8.078, 7.741, 21.817], [7.756, 2.491, 23.629], [7.753, 9.491, 23.626], [6.674, 9.822, 19.799], [5.902, 4.005, 19.479], [7.044, 0.768, 15.126], [2.829, 0.73, 21.806], [10.562, 5.988, 23.576], [8.573, 5.968, 16.418], [9.191, 2.494, 22.098], [3.946, 9.48, 22.104], [10.554, 7.851, 17.418], [6.38, 7.693, 19.496], [1.549, 2.198, 19.296], [10.605, 4.241, 21.613], [2.834, 7.728, 21.812], [8.078, 4.246, 21.818], [2.83, 4.229, 21.807], [9.958, 1.257, 16.574], [10.564, 2.489, 23.57], [6.609, 7.737, 23.211], [3.946, 2.481, 22.099], [2.162, 2.097, 16.253], [10.712, 7.247, 14.419], [7.57, 2.929, 13.214], [10.193, 9.75, 16.578], [6.294, 2.312, 16.18], [6.646, 5.243, 14.028], [6.261, 0.783, 17.561], [1.317, 8.876, 19.824], [1.155, 9.928, 15.131], [5.318, 5.943, 19.676], [3.586, 0.836, 18.058], [10.75, 8.066, 11.871], [3.124, 2.813, 18.02], [8.468, 9.951, 17.675], [6.686, 10.238, 12.643], [5.088, 7.796, 12.288], [4.066, 7.712, 15.341], [6.102, 8.161, 14.911], [6.451, 8.568, 13.105], [2.622, 0.158, 16.374], [8.735, 6.984, 14.726], [9.176, 5.155, 13.67], [0.785, 5.422, 13.765]]}, "run_times": ["melt and quench of 2 cells with the learned potential PET-MAD, 64 runs (167 atoms): 2,105 to 6,058 s each on 4 vCPUs (AMD EPYC, Intel Xeon).", "r²SCAN relaxation, 128 runs (167 atoms): 113 to 1,350 s each on 16 vCPUs (AMD EPYC, Intel Xeon).", "HSE06 single point, 4 runs (167 atoms): 551 to 1,048 s each on 16 vCPUs (Intel Xeon)."]}